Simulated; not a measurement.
{"formula": "GaHTe", "space_group": "Cm", "property": "relaxed structure and formation energy", "method": {"name": "r²SCAN+rVV10", "program": "dft", "known_error": "On layered crystals in our tests, it missed measured formation enthalpies by 0.08 eV per atom and volumes by 1.9% on average. Its competing phases and elements may have used any of our builds. Put on one zero, their energies agreed within 0.13 meV per atom in nine of ten, but about one magnetic run in fifty ended in another state."}, "notes": ["A learned potential took the relaxation's first steps, and DFT finished it. No distortion of lower symmetry was looked for, except any that an order of spins or orbitals brings, so the crystal may be unstable against one.", "The values with spin–orbit coupling rest on a further run, with no atom moved. All the others leave it out.", "The hull is built from a list of measured and predicted phases of these elements, in the same method. Most of those were relaxed by a learned potential and then loosely by DFT, which in a few left the potential's cell as it was.", "The formation energy leaves out zero-point energy, which matters with so much hydrogen.", "A label such as Ga1 counts that element's sites, in the structure's order.", "The formation energy is relative to α-Ga, H₂ molecules and trigonal Te.", "Our list of phases has no other structure of this formula, so none was compared.", "The gap in r²SCAN+rVV10 is typically 20 to 30% too narrow, by our tests.", "With spin–orbit coupling a gap in r²SCAN+rVV10 is usually too narrow, so it needn't be nearer the real one than the gap without."], "structure": {"cell": {"a": 7.041, "b": 4.064, "c": 10.735, "beta": 90.3}, "sites": [["Ga", "2a", 0, 0, 0], ["Ga", "2a", 0.0017, 0, 0.226], ["H", "2a", 0.0431, 0, 0.6246], ["H", "2a", 0.9435, 0, 0.6008], ["Te", "2a", 0.6658, 0, 0.8827], ["Te", "2a", 0.6693, 0, 0.3432]], "relaxed_in": "r²SCAN+rVV10", "before_relaxation": {"source": "a calculated one from the Open Quantum Materials Database", "space_group": "P1", "cell": {"a": 4.112, "b": 4.112, "c": 11.327, "alpha": 88.95, "beta": 89.1, "gamma": 60.02}, "sites": [["Ga", "1a", 0, 0, 0], ["Ga", "1a", 0.0043, 0.0071, 0.7828], ["H", "1a", 0.0159, 0.0521, 0.372], ["H", "1a", 0.9534, 0.9472, 0.4125], ["Te", "1a", 0.664, 0.6624, 0.1124], ["Te", "1a", 0.6738, 0.678, 0.6704]]}}, "values": {"formation_energy_eV_per_atom": -0.259, "energy_above_hull_meV_per_atom": 20, "cohesive_energy_eV_per_atom": 2.88, "band_gap_eV": 1.57, "gap_is_direct": false, "least_direct_gap_eV": 2.17, "density_g_per_cm3": 4.29, "volume_Å3_per_atom": 25.6, "magnetic_order": "none", "formation_energy_with_spin_orbit_eV_per_atom": -0.254, "band_gap_with_spin_orbit_eV": 1.43, "least_direct_gap_with_spin_orbit_eV": 2.03, "dimensions_of_bonding": 2, "is_polar": true, "nearest_neighbours_Å": {"H–H": 0.74, "Ga–Ga": 2.43, "Ga–Te": 2.66}, "neighbours": {"Ga1": "1 Ga at 2.43 Å and 3 Te at 2.66 Å [GaTe₃, with angles of 99°]", "Ga2": "1 Ga at 2.43 Å and 3 Te at 2.66 Å [GaTe₃, with angles of 99°]", "H1": "1 H at 0.74 Å", "H2": "1 H at 0.74 Å", "Te1": "3 Ga at 2.66 Å", "Te2": "3 Ga at 2.66 Å"}, "lowest_mixture_of_other_formulas": [{"formula": "GaTe", "space_group": "C2/m", "share_of_atoms": 0.667, "formation_energy_eV_per_atom": -0.416, "structure_is_from": "the Materials Project"}, {"formula": "H2", "space_group": "I4/mmm", "share_of_atoms": 0.333, "formation_energy_eV_per_atom": -0.004, "structure_is_from": "the Materials Project"}], "energy_above_that_mixture_meV_per_atom": 20}, "notes_on_the_results": {"notes": ["The crystal's relaxation began in space group P1 with 6 atoms in the primitive cell, and ended within 0.03 Å of the higher symmetry of space group Cm.", "Through its 3 Te, each Ga shares corners with 6 Ga (Ga–Te–Ga 99°).", "The strongest bonds, judged by their lengths, form layers and separate H₂ groups, and the shortest contact between those is H–Te at 3.36 Å.", "No moments survive from a start with parallel spins.", "The band gap is indirect, from a point near k = (0.03, 0.08, 0) to the zone-boundary point k = (1, 0, −0.5). The least direct gap lies at Γ. Here k is in the reciprocal axes of the conventional cell."]}, "run_times": {"relaxation_and_ground_state": ["The learned potential PET-MAD, first guess at the structure, which DFT may not use (6 atoms): 10 s on 4 vCPUs (AMD EPYC).", "r²SCAN+rVV10 single point, 2 runs (6 atoms): 11 s (40 k-points) and 14 s (72 k-points, spin-polarised) on 4 vCPUs (Intel Xeon).", "r²SCAN+rVV10 relaxation, 2 runs (6 atoms): 22 s (72 k-points, 14 steps) and 34 s (270 k-points, 10 steps) on 16 vCPUs (Intel Xeon).", "r²SCAN+rVV10 single point with band energies (6 atoms, 72 k-points, bands at 214 k-points): 17 s on 16 vCPUs (Intel Xeon).", "r²SCAN+rVV10 single point with band energies, 2 runs (6 atoms, 72 k-points): 19 s (bands at 15 k-points) and 24 s (bands at 52 k-points) on 4 vCPUs (Intel Xeon).", "r²SCAN+rVV10+SOC single point with band energies, 2 runs (6 atoms, 40 k-points): 5 s (with a search for the band edges over many further k-points) and 9 s (bands at 12 k-points) on 16 vCPUs.", "Together these used 28 vCPU-minutes."]}}